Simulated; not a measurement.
{"formula": "CuAuZnAl", "space_group": "F-43m", "property": "plasma frequency and Fermi velocity", "method": {"name": "r²SCAN", "program": "The DFT code and BoltzTraP2 26.3.1", "known_error": "In our tests on 28 metals, its plasma frequencies missed the measured ones by 13% in the median and were mostly too high, most of all in the magnets Fe and FeSn, at 1.7 and 2.6 times the measured."}, "notes": ["BoltzTraP2 interpolated the bands from 120 irreducible k-points. The sums over the Fermi surface are at 300 K, without spin–orbit coupling. The plasma frequency is Drude's, unscreened. All electrons are taken to have one mean free path λ, which isn't calculated. Correlations that make electrons heavier are left out."], "structure": {"cell": {"a": 6.116}, "sites": [["Cu", "4a", 0, 0, 0], ["Au", "4b", 0.5, 0.5, 0.5], ["Zn", "4c", 0.25, 0.25, 0.25], ["Al", "4d", 0.75, 0.75, 0.75]], "relaxed_in": "r²SCAN", "starting_structure": "a calculated one from the Open Quantum Materials Database"}, "values": {"plasma_frequency_eV": 8.37, "rms_fermi_velocity_1e5_m_per_s": 14.6, "resistivity_times_mean_free_path_1e-16_ohm_m2": 10.3}, "ground_state": {"method": "r²SCAN", "program": "dft", "energy_above_hull_meV_per_atom": 73, "magnetic_order": "none"}, "notes_on_the_results": {"notes": ["On their own k-mesh, these sums have 0.18 states per eV and atom at the Fermi level."]}, "run_times": {"this_property": ["r²SCAN single point with band energies, 3 runs (4 atoms, 9×9×9 k-mesh): from 6 s (bands at 56 k-points) to 18 s (bands at 320 k-points) on 4 vCPUs (AMD EPYC), summing to 32 s.", "BoltzTraP2, band interpolation and Boltzmann transport, 2 runs (4 atoms, 4 bands): 5 s (56 irreducible k-points) and 6 s (120 irreducible k-points) on 4 vCPUs (AMD EPYC).", "Together these used 2.9 vCPU-minutes."]}}